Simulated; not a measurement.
{"formula": "C14H11N5", "space_group": "P-1", "property": "effective masses", "method": {"name": "r²SCAN+rVV10 without spin–orbit coupling or phonons, as the bare bands' conductivity masses, averaged over each edge's carriers at 300 K", "program": "The DFT code and BoltzTraP2 26.3.1"}, "notes": ["A carrier's mass is the harmonic mean over directions.", "The distance to the next band is the least at one k-point, among the states within 0.1 eV of the edge.", "Coordinates of k are in the reciprocal axes of the conventional cell.", "The remaining notes are on the crystal's structure and ground state.", "In a crystal of molecules, the gap in r²SCAN+rVV10 was typically 35 to 45% narrower than by G₀W₀ in our tests."], "values": {"electron_mass_mₑ": 8.2, "electron_masses_by_direction_mₑ": {"at 23° from b": 4.2, "at 24° from [10−1]": 13, "at 17° from [101]": 19}, "electron_density_of_states_mass_mₑ": 8.0, "effective_density_of_conduction_states_at_300_K_per_cm3": 5.7e+20, "conduction_bottom_at": "near k = (0.22, 0.4, −0.47)", "distance_to_the_next_conduction_band_eV": 0.09, "hole_mass_mₑ": 5.0, "hole_masses_by_direction_mₑ": {"at 24° from [1−10]": 2.9, "at 23° from the normal to the ab plane": 6.0, "at 12° from [110]": 12}, "hole_density_of_states_mass_mₑ": 5.5, "effective_density_of_valence_states_at_300_K_per_cm3": 3.3e+20, "valence_top_at": "zone-boundary point k = (0.5, −0.5, 0)", "distance_to_the_next_valence_band_eV": 0.08}, "structure": {"cell": {"a": 7.842, "b": 8.433, "c": 9.457, "alpha": 107.97, "beta": 105.88, "gamma": 94.15}, "sites": [["C", "2i", 0.0426, 0.4356, 0.2625], ["C", "2i", 0.0544, 0.3045, 0.1357], ["C", "2i", 0.055, 0.8762, 0.1445], ["C", "2i", 0.0728, 0.7388, 0.012], ["C", "2i", 0.0966, 0.4719, 0.755], ["C", "2i", 0.1042, 0.9545, 0.7018], ["C", "2i", 0.1105, 0.0796, 0.8435], ["C", "2i", 0.1919, 0.0811, 0.3881], ["C", "2i", 0.214, 0.6441, 0.0291], ["C", "2i", 0.2246, 0.512, 0.9006], ["C", "2i", 0.347, 0.6686, 0.1745], ["C", "2i", 0.3472, 0.832, 0.5937], ["C", "2i", 0.3802, 0.0505, 0.8551], ["C", "2i", 0.4341, 0.6956, 0.6448], ["H", "2i", 0.1049, 0.368, 0.6564], ["H", "2i", 0.1433, 0.4648, 0.3757], ["H", "2i", 0.164, 0.234, 0.1498], ["H", "2i", 0.2334, 0.7791, 0.4868], ["H", "2i", 0.3168, 0.1476, 0.4795], ["H", "2i", 0.3317, 0.4389, 0.9167], ["H", "2i", 0.3355, 0.604, 0.6534], ["H", "2i", 0.4432, 0.9147, 0.5722], ["H", "2i", 0.4968, 0.6293, 0.5593], ["H", "2i", 0.4631, 0.2504, 0.2409], ["H", "2i", 0.475, 0.9381, 0.1087], ["N", "2i", 0.0422, 0.1288, 0.4158], ["N", "2i", 0.205, 0.9611, 0.2624], ["N", "2i", 0.2789, 0.9392, 0.7121], ["N", "2i", 0.2865, 0.1371, 0.9382], ["N", "2i", 0.4622, 0.6732, 0.2836]], "relaxed_in": "r²SCAN+rVV10", "starting_structure": "a measured one from the Crystallography Open Database"}, "ground_state": {"method": "r²SCAN+rVV10", "program": "dft", "energy_above_hull_meV_per_atom": 215, "magnetic_order": "none"}, "notes_on_the_results": {"notes": ["The remaining notes are on the crystal's structure and ground state.", "Its volume ends 5% smaller than in the measured structure from which it began. The calculation leaves out thermal and zero-point expansion."], "on_the_method": {"known_error": "We have no test on crystals of molecules or on bands as narrow as its electrons' and holes', whose masses depend strongly on the functional, and whose real carriers often hop as small polarons."}}, "run_times": {"this_property": ["r²SCAN+rVV10 single point with band energies, 6 runs (60 atoms, 18 k-points): from 10 s (bands at 20 k-points) to 1.9 min (bands at 320 k-points) on 16 vCPUs (Intel Xeon), summing to 4.7 min.", "BoltzTraP2, band interpolation and Boltzmann transport (60 atoms, 6 bands, 343 irreducible k-points): 5 s on 4 vCPUs (AMD EPYC).", "Together these used 76 vCPU-minutes."]}}